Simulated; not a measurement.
{"formula": "Ca4P2Te", "space_group": "Fd-3m", "property": "phonon spectrum", "method": {"name": "harmonic phonons by finite displacements in r²SCAN+rVV10", "program": "The DFT code for the forces and phonopy 4.13 for the interpolation, with our own scripts for the force constants and sums", "known_error": "In our tests of r²SCAN on insulators without moments, the highest optical frequency at Γ, without any longitudinal shift, was typically 1.3% from the measured one (91 crystals) and the entropy at 298 K 1.2% (62), with nine in ten within about 6 and 4%, but one soft polar mode was 30% too low."}, "notes": ["The force constants are from frozen waves at 3 distinct wavevectors, on a superlattice that is at least 17 Å across.", "The LO–TO splitting is from Born charges and ε∞ found by perturbation theory with r²SCAN.", "The optical frequencies at Γ are without the shift of the longitudinal modes.", "The sums over the modes are given whether or not the crystal survives to each temperature, and leave out anharmonicity and thermal expansion.", "An instability between the calculated wavevectors could be missed, as could a weak one to a uniform strain.", "The Debye temperature is that of a Debye spectrum with the same mean frequency, and can lie far from the usual one, which rests on the sound waves.", "The dispersion's lines are in the reciprocal axes of the conventional cell, and run from Γ up to the wave that doubles the primitive cell. A point with * is interpolated, which is least sure for the lowest branches, and can make a real mode imaginary. At ζ = 0 the longitudinal modes have their shift for that direction.", "The values leave out spin–orbit coupling.", "The remaining notes are on the crystal's structure and ground state.", "The gap in r²SCAN+rVV10 is typically 20 to 30% too narrow, by our tests."], "values": {"has_imaginary_modes": false, "highest_frequency_cm-1": 327, "optical_frequencies_at_gamma_cm-1": [71, 71, 71, 72, 72, 72, 79, 79, 79, 142, 142, 142, 157, 157, 158, 158, 180, 180, 180, 194, 194, 194, 228, 228, 228, 228, 231, 231, 231, 238, 238, 260, 260, 260, 275, 284, 284, 284, 314], "highest_longitudinal_frequency_at_gamma_cm-1": 327, "frequencies_at_zone_boundary_cm-1": {"L": [33, 33, 50, 50, 67, 70, 79, 79, 80, 117, 117, 124, 126, 126, 138, 148, 155, 155, 156, 156, 182, 182, 189, 189, 193, 213, 225, 225, 227, 234, 234, 242, 252, 252, 252, 252, 259, 282, 282, 296, 317, 323], "X": [36, 36, 49, 49, 76, 76, 80, 80, 122, 122, 123, 123, 123, 123, 126, 126, 155, 155, 163, 163, 169, 169, 196, 196, 201, 201, 219, 219, 233, 233, 237, 237, 249, 249, 266, 266, 277, 277, 281, 281, 316, 316]}, "dispersion_cm-1": {"(ζ, 0, 0)": {"ζ = 0": [0, 0, 0, 71, 71, 71, 72, 72, 77, 79, 79, 79, 142, 142, 142, 157, 157, 158, 158, 180, 180, 181, 194, 194, 194, 228, 228, 228, 228, 231, 231, 231, 238, 238, 260, 260, 275, 282, 284, 284, 314, 327], "ζ = 1/2*": [30, 30, 53, 55, 55, 68, 80, 80, 93, 94, 94, 94, 139, 140, 140, 147, 155, 157, 158, 173, 173, 184, 186, 195, 195, 217, 225, 225, 230, 233, 233, 236, 238, 250, 262, 262, 264, 283, 283, 290, 317, 319], "ζ = 1": [36, 36, 49, 49, 76, 76, 80, 80, 122, 122, 123, 123, 123, 123, 126, 126, 155, 155, 163, 163, 169, 169, 196, 196, 201, 201, 219, 219, 233, 233, 237, 237, 249, 249, 266, 266, 277, 277, 281, 281, 316, 316]}, "(ζ, ζ, 0)": {"ζ = 0": [0, 0, 0, 71, 71, 71, 72, 72, 77, 79, 79, 79, 142, 142, 142, 157, 157, 158, 158, 180, 180, 181, 194, 194, 194, 228, 228, 228, 228, 231, 231, 231, 238, 238, 260, 260, 275, 282, 284, 284, 314, 327], "ζ = 1/2*": [29, 44, 54, 57, 67, 71, 75, 88, 91, 93, 97, 120, 126, 141, 144, 150, 153, 154, 157, 165, 168, 183, 189, 195, 195, 212, 222, 225, 229, 232, 239, 241, 243, 252, 252, 259, 262, 282, 285, 295, 317, 319], "ζ = 1": [36, 36, 49, 49, 76, 76, 80, 80, 122, 122, 123, 123, 123, 123, 126, 126, 155, 155, 163, 163, 169, 169, 196, 196, 201, 201, 219, 219, 233, 233, 237, 237, 249, 249, 266, 266, 277, 277, 281, 281, 316, 316]}, "(ζ, ζ, ζ)": {"ζ = 0": [0, 0, 0, 71, 71, 71, 72, 72, 77, 79, 79, 79, 142, 142, 142, 157, 157, 158, 158, 180, 180, 181, 194, 194, 194, 228, 228, 228, 228, 231, 231, 231, 238, 238, 260, 260, 275, 282, 284, 284, 314, 327], "ζ = 1/4*": [20, 20, 52, 60, 60, 70, 74, 78, 78, 94, 94, 95, 138, 138, 145, 155, 155, 157, 157, 166, 181, 181, 192, 192, 195, 219, 228, 228, 228, 232, 232, 237, 241, 241, 258, 258, 266, 283, 283, 291, 316, 325], "ζ = 1/2": [33, 33, 50, 50, 67, 70, 79, 79, 80, 117, 117, 124, 126, 126, 138, 148, 155, 155, 156, 156, 182, 182, 189, 189, 193, 213, 225, 225, 227, 234, 234, 242, 252, 252, 252, 252, 259, 282, 282, 296, 317, 323]}}, "density_of_states": {"bin_width_cm-1": 20, "percent_of_modes": [0, 3, 6, 7, 6, 4, 6, 12, 5, 8, 3, 13, 10, 3, 7, 4, 1]}, "mean_frequency_cm-1": 175, "mean_frequency_by_element_cm-1": {"Ca": 174, "P": 226, "Te": 80}, "debye_temperature_of_the_mean_frequency_K": 336, "widest_gap_cm-1": 18, "branch_groups": [{"branches": 40, "range_cm-1": [0, 296], "kinetic_energy_percent": {"Ca": 59, "P": 26, "Te": 15}}, {"branches": 2, "range_cm-1": [314, 327], "kinetic_energy_percent": {"P": 77, "Ca": 23}}], "zero_point_energy_meV_per_atom": 32.6, "vibrational_free_energy_meV_per_atom": {"50 K": 32, "100 K": 28, "200 K": 9, "298 K": -21, "600 K": -155, "1000 K": -392}, "vibrational_entropy_J_per_K_mol_atoms": {"50 K": 4.1, "100 K": 11.6, "200 K": 24.6, "298 K": 33.5, "600 K": 50.3, "1000 K": 62.9}, "isochoric_heat_capacity_J_per_K_mol_atoms": {"50 K": 7.0, "100 K": 15.1, "200 K": 21.5, "298 K": 23.3, "600 K": 24.5, "1000 K": 24.8}, "isochoric_specific_heat_at_298_K_J_per_g_K": 0.465, "mean_on_site_force_constant_N_per_m": {"Ca": 81, "P": 104, "Te": 65}, "rms_displacement_along_one_axis_at_298_K_Å": {"Ca": 0.128, "P": 0.123, "Te": 0.136}, "rms_displacement_along_one_axis_at_0_K_Å": {"Ca": 0.056, "P": 0.056, "Te": 0.046}}, "structure": {"origin_choice": 2, "cell": {"a": 12.287}, "sites": [["Ca", "32e", 0.2312, 0.2312, 0.2312], ["P", "16c", 0, 0, 0], ["Te", "8b", 0.375, 0.375, 0.375]], "relaxed_in": "r²SCAN+rVV10", "starting_structure": "a calculated one from the Alexandria database"}, "ground_state": {"method": "r²SCAN+rVV10", "program": "dft", "energy_above_hull_meV_per_atom": 77, "magnetic_order": "none"}, "notes_on_the_results": {"notes": ["The zone's boundary is listed only where a wave doubles the cell. The softest mode there has 47% of its kinetic energy on Ca, 36% on Te and 17% on P, and moves the atoms mostly across the wavevector.", "The remaining notes are on the crystal's structure and ground state.", "The crystal's relaxation began in space group I4_1/amd with 14 atoms in the primitive cell, and ended within 0.03 Å of the higher symmetry of space group Fd-3m.", "The crystal lies 77 meV per atom above another structure of this formula, one built by analogy with a form of Ca₄Sb₂Te, in space group I-42d."]}, "run_times": {"this_property": ["r²SCAN+rVV10 single point (14 atoms, 4×4×4 k-mesh): 20 s on 4 vCPUs (Intel Xeon).", "r²SCAN+rVV10 single point, 14 runs: from 13 s to 71 s (both of those: 28 atoms, 32 k-points) on 16 vCPUs, summing to 9.4 min.", "r²SCAN DFPT permittivity and Born charges with their ground state (14 atoms, 3×3×3 k-mesh, further k-points of its own for the field's response): 27 s on 16 vCPUs (Intel Xeon).", "phonopy, phonon spectrum and thermal properties from given force constants (14 atoms): 6 s on 4 vCPUs (Intel Xeon).", "phonopy, phonon density of states from given force constants (14 atoms): 3 s on 4 vCPUs (Intel Xeon).", "phonopy, phonon dispersion from given force constants (14 atoms): 2 s on 4 vCPUs (Intel Xeon).", "Together these used 2.7 vCPU-hours."]}}